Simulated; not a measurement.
{"what": "The passage of one Bi atom through graphene with a single C vacancy whose 3 rim atoms are replaced by N.", "series": ["Metals through graphene with a single C vacancy whose 3 rim atoms are replaced by N (the metal changes)", "Bi through openings in graphene (the opening changes)"], "method": "Plane-wave PAW DFT in our DFT code, with a smooth cutoff about 510 eV, Gaussian smearing of 0.05 eV, a dipole correction and a search for lower electronic states at each minimum and top. Structures, and every value that names no other method, are from r²SCAN+rVV10 on a shifted 2×2 k-mesh, at its own lattice constant. The values of HSE06+rVV10, rev-vdW-DF2, RPBE are single points at those structures, and not their own minima or saddles. HSE06's rVV10 has our DFT code's own fitted damping. RPBE has no dispersion. Each value under energies includes the change that r²SCAN+rVV10 gave on a shifted 4×4 k-mesh. The periodic cell is neutral, with one guest, and the sheet free-standing, with no substrate, metal film or field. Energies are static, with no zero-point or thermal terms, and with collinear spin and no spin–orbit coupling.", "search": "The learned potential PET-MAD-S 1.6 proposed the structures: it dropped the atom on up to ten spots of each face (or of one, where they're alike) and put it at 16 random places in the sheet, all within 2.3 Å of the defect's middle, and relaxed 15 ways through, of which 2 had their minima relaxed in DFT. The minima and tops given here were then relaxed in r²SCAN+rVV10, with every atom free and the cell fixed, the tops by a climbing elastic band. The atom was also dropped into the widest channel in r²SCAN+rVV10 itself. The path is the lowest over all those hops, which may be joined through copies by symmetry. Hops that looked far lower than the highest weren't climbed. No path was tried on which the atom stays behind in place of one of the sheet's, so a lower route may exist.", "lab_check": "The barriers are unchecked, as we found no measured one for a metal's passage through a known opening. Against related measurements, mostly on supported sheets or bulk crystals, r²SCAN+rVV10 missed two of our marks. Taking a top under the free atom's energy plus 0.3 eV as passable, it gave 4 of 5 reported outcomes (3 of them inferred with DFT's help), but not the only one that was blocked, Au at bilayer silica. For K on graphene it gave a binding 46% (0.46 eV) stronger, and a height just over 7% lower, than those on graphite, against marks of 25% and 7%. It met our marks on 6 bond lengths in graphene's holes (1.2% off on average; 4 are EXAFS fits of N-doped carbon powders) and on adatoms' sites and magnetism (5 of 6 right, but not Co's site).", "known_errors": "The search can miss a lower path or minimum. A second one, with other random starts and twice the effort, moved 5 of 58 random cases' barriers by over 0.1 eV: one down by 0.4 eV (53%), and four up by 8 to 14%. Another learned potential led DFT to a barrier over 0.1 eV lower in 2 of 27 (by 4 to 5%), and to such a deeper minimum in 1 of 28 (by 7% of its binding). Cells about twice as large moved 10 barriers by 0.05 eV on average (1.5% of their mean, but 45% of the smallest), and their binding energies by up to 7%, though the cases that depend most on the k-mesh weren't among them. In 4 cases VASP, on the same structures, differed by up to 0.02 eV in the barrier (at most 8%) and up to 0.13 eV in the binding energy (29% of that one).", "definitions": "A minimum counts if the guest has pulled none of the sheet's atoms from its place and lies within 3.1 Å of the defect's axis, or else only where no other was found. A landing is the lowest such one that an atom dropped from that side relaxed into, which can lie within the sheet, or at which the proposed paths stopped at over 0.5 Å from the middle on that side, if the way from there has the same top. A barrier is the path's top over that landing, so it leaves out the energy to get away again afterwards. The binding energy is the free atom's and the empty sheet's, less that of the deepest minimum that counts, which needn't lie on the path. A height is over the sheet's middle plane, as that lies about the atom. The solid metal is rhombohedral Bi.", "empty_sheet": {"cell": "N3C68", "unstrained_lattice_constant_A": 2.455, "faces_are_alike": true, "widest_straight_channel_radius_to_the_nuclei_A": 1.5, "buckling_A": 0.37, "cell_moment_muB": {"r²SCAN+rVV10": 1.0, "HSE06+rVV10": 1.0, "rev-vdW-DF2": 0.68, "RPBE": 0.87}, "work_function_of_the_upper_face_eV": 4.62, "about": "This is the lowest form that was found from starts near the plain cut. One whose atoms have hopped to other sites could be lower.", "largest_move_as_the_opening_relaxed_A": 0.21}, "free_atom_moment_muB": {"r²SCAN+rVV10": 3.0, "HSE06+rVV10": 3.0, "rev-vdW-DF2": 3.0, "RPBE": 3.0}, "outcome": "In r²SCAN+rVV10 the cell's moment is 2 μB at the upper landing and 0 at the top, so the barrier assumes that the spin changes freely on the way.", "energies": {"barrier_from_above_eV": {"r²SCAN+rVV10": 5.64, "HSE06+rVV10": 5.82, "rev-vdW-DF2": 5.4, "RPBE": 5.28}, "binding_energy_eV": {"r²SCAN+rVV10": 1.98, "HSE06+rVV10": 2.07, "rev-vdW-DF2": 2.22, "RPBE": 1.32}, "top_over_the_free_atom_eV": {"r²SCAN+rVV10": 3.65, "HSE06+rVV10": 3.75, "rev-vdW-DF2": 3.19, "RPBE": 3.95}, "deepest_minimum_over_the_solid_metal_eV": {"r²SCAN+rVV10": 0.56}, "top_over_the_solid_metal_eV": {"r²SCAN+rVV10": 6.2}, "deepest_minimum_over_an_adatom_on_the_perfect_sheet_eV": {"r²SCAN+rVV10": -1.8, "HSE06+rVV10": -1.87, "rev-vdW-DF2": -2.04, "RPBE": -1.44}, "top_over_an_adatom_on_the_perfect_sheet_eV": {"r²SCAN+rVV10": 3.83, "HSE06+rVV10": 3.94, "rev-vdW-DF2": 3.37, "RPBE": 3.84}}, "agreement": {"barrier_from_above": "The 4 functionals span 0.54 eV (10% of r²SCAN+rVV10's value), and agree on the sign.", "binding_energy": "The 4 functionals span 0.90 eV (45% of r²SCAN+rVV10's value), and agree on the sign.", "top_over_the_free_atom": "The 4 functionals span 0.76 eV (21% of r²SCAN+rVV10's value), and agree on the sign."}, "rates": {"about": "log₁₀ of the passages a second of an atom at the upper landing, by Arrhenius's law with an assumed, and not calculated, attempt frequency of 10¹³ per second. It leaves out getting away on the far side, and the atom's leaving by easier ways.", "at_100_C": {"r²SCAN+rVV10": -63.2, "HSE06+rVV10": -65.6, "rev-vdW-DF2": -59.9, "RPBE": -58.3, "spread_in_decades": 7.3}, "at_400_C": {"r²SCAN+rVV10": -29.2, "HSE06+rVV10": -30.6, "rev-vdW-DF2": -27.4, "RPBE": -26.5, "spread_in_decades": 4.0}}, "landing_from_above": {"height_A": 1.97, "nearest_neighbours_A": {"N": [2.37, 2.37, 2.38]}, "guest_hirshfeld_moment_muB": 1.3, "guest_bader_charge_e": 0.79, "largest_move_of_a_sheet_atom_A": 0.52, "cell_moment_muB": {"r²SCAN+rVV10": 2.0, "HSE06+rVV10": 2.0, "rev-vdW-DF2": 2.0, "RPBE": 2.0}, "work_function_of_the_upper_face_eV": 3.97}, "top_of_the_path": {"height_A": -0.45, "nearest_neighbours_A": {"C": [2.07, 2.22], "N": [2.18, 2.34]}, "guest_hirshfeld_moment_muB": 0.0, "guest_bader_charge_e": 1.3, "sheet_bonds_opened": ["C–C from 1.45 to 2.85 Å", "C–N from 1.34 to 3.61 Å"], "largest_move_of_a_sheet_atom_A": 2.94, "cell_moment_muB": {"r²SCAN+rVV10": 0.0, "HSE06+rVV10": 0.0, "rev-vdW-DF2": 0.0, "RPBE": 0.0}, "work_function_of_the_upper_face_eV": 4.54, "energy_of_bending_the_sheet_alone_eV": 7.51}, "path": {"about": "From above to below, in r²SCAN+rVV10, without the finer mesh. Energies count from the landing from above, and the images' include the smearing's entropy.", "steps": [{"minimum_eV": 0.0, "height_A": 1.97, "nearest_neighbours_A": {"N": [2.37, 2.37, 2.38]}}, {"hop": "not climbed, as it looked far lower than the highest"}, {"minimum_eV": 2.39, "height_A": 1.35, "nearest_neighbours_A": {"N": [2.09, 2.36, 2.39], "C": [2.31]}}, {"hop": "climbed", "top_eV": 4.09, "images_height_A": [1.35, 1.3, 1.03, 0.8, 0.74], "images_eV": [2.39, 2.58, 4.09, 3.28, 3.16], "images_cell_moment_muB": [0, 0, 0, 0, 0]}, {"minimum_eV": 3.16, "height_A": 0.74, "nearest_neighbours_A": {"N": [2.27, 2.42], "C": [2.27, 2.41]}}, {"hop": "climbed", "top_eV": 5.65, "images_height_A": [0.74, 0.59, -0.45, -1.47, -1.6], "images_eV": [3.16, 3.3, 5.65, 3.23, 3.08], "images_cell_moment_muB": [0, 0, 0, 0, 0]}, {"minimum_eV": 3.08, "height_A": -1.6, "nearest_neighbours_A": {"N": [2.25], "C": [2.26, 2.36]}}, {"hop": "not climbed, as it looked far lower than the highest"}, {"minimum_eV": 0.0, "height_A": -1.97, "nearest_neighbours_A": {"N": [2.37, 2.37, 2.38]}}], "crosses_this_far_from_the_axis_A": 1.0, "higher_paths_tops_eV": [6.54]}, "structures": {"about": "Cartesian positions in Å, from r²SCAN+rVV10, of the guest and of 24 of the sheet's atoms about its way.", "cell": [[14.728, 0.0, 0.0], [-7.364, 12.755, 0.0], [0.0, 0.0, 14.0]], "empty": ["N 1.30 -0.75 -0.04", "C -1.17 2.14 -0.05", "N -0.01 1.50 -0.17", "C -1.22 3.56 -0.01", "C 1.27 -2.08 0.02", "C 2.47 -2.84 0.02", "C 2.44 -0.06 -0.05", "C 3.70 -0.72 -0.03", "C 1.16 2.13 -0.10", "C 2.41 1.39 -0.09", "C 0.00 4.27 -0.02", "C 1.22 3.56 -0.03", "C -4.91 0.00 -0.01", "C -3.69 -0.72 0.01", "C -2.46 -4.25 0.02", "C -3.69 -2.13 0.02", "C -2.47 -2.83 0.03", "C -2.44 -0.05 0.07", "N -1.30 -0.74 0.20", "C -3.65 2.10 0.01", "C -2.41 1.39 0.01", "C 0.00 -4.20 0.05", "C -1.26 -2.08 0.10", "C 0.00 -2.78 0.07"], "landing_from_above": ["Bi -0.01 0.00 2.17", "N 1.32 -0.76 0.35", "C -1.19 2.15 0.17", "N 0.00 1.52 0.35", "C -1.23 3.56 0.02", "C 1.27 -2.11 0.17", "C 2.47 -2.84 0.03", "C 2.46 -0.04 0.18", "C 3.69 -0.72 0.03", "C 1.19 2.15 0.17", "C 2.42 1.40 0.16", "C 0.00 4.27 -0.02", "C 1.23 3.56 0.02", "C -4.91 0.00 -0.04", "C -3.69 -0.72 0.01", "C -2.46 -4.25 -0.04", "C -3.69 -2.13 -0.02", "C -2.47 -2.84 0.01", "C -2.46 -0.04 0.17", "N -1.32 -0.76 0.34", "C -3.65 2.11 0.05", "C -2.42 1.40 0.15", "C 0.00 -4.22 0.05", "C -1.27 -2.11 0.17", "C 0.00 -2.79 0.16"], "top_of_the_path": ["Bi -1.02 -0.23 0.04", "N 1.24 -0.81 -0.06", "C -1.16 2.31 -0.42", "N 0.01 1.62 -0.46", "C -1.19 3.68 -0.44", "C 1.28 -2.16 0.05", "C 2.49 -2.87 -0.01", "C 2.40 -0.06 -0.15", "C 3.67 -0.73 -0.11", "C 1.23 2.17 -0.39", "C 2.41 1.38 -0.26", "C 0.05 4.33 -0.43", "C 1.26 3.59 -0.40", "C -4.91 -0.02 0.31", "C -3.79 -0.80 0.77", "C -2.43 -4.30 0.23", "C -3.69 -2.19 0.47", "C -2.45 -2.89 0.41", "C -3.08 -0.30 1.86", "N -2.46 0.11 2.76", "C -3.59 2.10 -0.05", "C -2.30 1.57 -0.15", "C 0.05 -4.31 0.15", "C -1.18 -2.27 0.36", "C 0.06 -2.89 0.21"]}, "run_times": ["relaxation with r²SCAN+rVV10 in our DFT code (2 atoms): 4 s on 8 vCPUs (AMD EPYC).", "starting structures, relaxed by the learned potential PET-MAD-S 1.6 (71 atoms): 63 s on 4 vCPUs (AMD EPYC).", "r²SCAN+rVV10 relaxations in our DFT code, with searches for lower electronic states, 11 runs (71 to 72 atoms): 146 to 681 s each on 16 vCPUs (AMD EPYC, Intel Xeon).", "a search for resting places and paths, by the learned potential PET-MAD-S 1.6 (72 atoms): 942 s on 8 vCPUs (AMD EPYC).", "r²SCAN+rVV10 climbing elastic band in our DFT code, with a search for lower electronic states at its top, 3 runs (72 atoms): 409 to 2,826 s each on 16 vCPUs (AMD EPYC).", "single points in our DFT code, with searches for lower electronic states, by r²SCAN+rVV10, rev-vdW-DF2, RPBE, 4 runs (1 to 72 atoms): 55 to 1,124 s each on 16 vCPUs (AMD EPYC).", "HSE06+rVV10 single point in our DFT code, started from r²SCAN+rVV10's, with searches for lower electronic states, 4 runs (1 to 72 atoms): 16 to 43 s each on one H200.", "single points in our DFT code, with searches for lower electronic states, by r²SCAN+rVV10 (71 atoms): 193 s on 16 vCPUs (AMD EPYC).", "r²SCAN+rVV10 relaxation of the solid metal in our DFT code (2 atoms): 11 s on 8 vCPUs (AMD EPYC)."]}